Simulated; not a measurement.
{"conductor": "Nb3Al (A15)", "space_group": "Pm-3n (223)", "shape": "a free-standing (111) film with both faces ending in Al", "atoms_in_the_bare_cut's_repeat": "Al4Nb9", "nominal_thickness_nm_at_r²SCAN's_lattice": 0.49, "series": ["The (111) films of Nb3Al (A15) with both faces ending in Al"], "about": "The ballistic conductance counts the channels that are open along the current, with the atoms at rest. It's the most that this perfect periodic structure could pass, with ideal contacts, and isn't a resistivity: a real line conducts far less once it's longer than a mean free path, and roughness can scatter its surface's states most.", "method": "Plane-wave PAW DFT in VASP, in r²SCAN, PBEsol, RPBE and PBEsol+SOC, at 450 eV, with the datasets Al and Nb_pv, about 15 Å of vacuum and no dipole correction. The structure is r²SCAN's, and in PBEsol and RPBE it's scaled evenly to that method's own bulk volume, without being relaxed again. PBEsol+SOC adds spin–orbit coupling to PBEsol's converged potential, without further self-consistency. The self-consistent run, which gives the work function, has a Gaussian smearing of 0.06 eV, and k-points that span 60 Å or more. In its fixed potential we took the bands and their slopes at 288 k-points in r²SCAN, on a mesh that is 3 times as fine near the Fermi level. Our own script then continued each level linearly across its cell of that mesh, found the chemical potential at 300 K, and averaged the number of open channels over the electrons' energies. The bulk's values are calculated likewise, along the same direction. The nominal thickness is that of a layer that holds the conductor's atoms at the bulk's mean volume for an atom. The excess energy is at 0 K, over as much of the bulk crystal as its atoms make, with the rest as Al metal. That is a lower bound, as the conductor may form a richer compound before it can stand beside that element. 1 fΩ m² is 10⁻¹⁵ Ω m², and one quantum is 77.5 µS.", "structure_found_by": "It's a flat cut through the crystal. It keeps r²SCAN's bulk lattice along its plane, in the shortest repeat. PBEsol relaxed all its atoms, both as cut and from a shaken start with no symmetry. The shaken one ended no lower, to within 6 meV, so r²SCAN then relaxed the other. Longer repeats and other packings weren't searched, so it needn't be the lowest form, and a real film might reconstruct or break up. r²SCAN's relaxation has 0.1 eV of smearing, and k-points that span 40 Å or more. With those it also tried a start with parallel moments and one with mixed signs. No moment of 0.1 μB stayed that lowers the cell by 3 meV, so the final runs start with no spin.", "tests": "Our sums gave free electrons' exact conductance within 1% in one, two and three dimensions, but they can miscount at a node or a small gap, usually upwards, unless the mesh there is very fine. Several metals' bulk conductances are within about 1% of those that a second code, our DFT code, gave by another method, and CoSi's and CuAl2's within 3%. A finer mesh moved most tested bulks' by at most about 1%. In seven films, of Cu, Ru, Mo, NiAl, MoP, CoSi and NbAs, a cutoff of 600 eV, 5 Å more vacuum, denser k-points or a finer mesh for the bands moved r²SCAN's conductance by at most 1.1%, its excess energy by 0.4% and its work function by 0.03 eV (0.7%). ", "lab_check": "The conductance hasn't been checked against measurements. The work functions missed our check, on 24 clean faces of ten elements, in films of 1.5 nm or more, against Derry, Kern and Worth's recommended values (as arXiv:1902.07811 quotes them). On average r²SCAN's were 0.28 eV (5.9%) off, PBEsol's 0.20 eV (4.2%) and RPBE's 0.41 eV (8.7%), mostly too low, where our mark was 5%. Their changes between faces were 38 to 43% off, against a mark of 35%, though about 89% had the right sign.", "doubts": ["Some of these results are doubtful; see the notes after them."], "results": {"r²SCAN": {"ballistic_conductance_along": {"[10-1]": {"in_quanta_of_2e2_over_h_per_nm_of_width": 2.7, "per_area_of_the_cross_section_per_fOhm_m2": 0.429, "the_bulk's_per_fOhm_m2": 1.0, "over_the_bulk's": 0.429, "quanta_with_the_chemical_potential_shifted_by_eV": {"-0.2": 4.27, "-0.1": 3.87, "+0.1": 2.04, "+0.2": 2.36}, "conductivity_over_the_bulk's_if_all_states_had_one_lifetime": 0.39}, "[1-21]": {"in_quanta_of_2e2_over_h_per_nm_of_width": 2.71, "per_area_of_the_cross_section_per_fOhm_m2": 0.431, "the_bulk's_per_fOhm_m2": 1.01, "over_the_bulk's": 0.425, "quanta_with_the_chemical_potential_shifted_by_eV": {"-0.2": 4.26, "-0.1": 3.85, "+0.1": 2.04, "+0.2": 2.35}, "conductivity_over_the_bulk's_if_all_states_had_one_lifetime": 0.39}}, "density_of_states_at_the_chemical_potential_per_eV_and_atom_of_the_conductor": 0.922, "the_bulk's_density_of_states": 1.75, "work_function_eV": 3.77, "excess_energy_eV_per_atom": 0.913, "excess_energy_per_nominal_surface_J_m2": 2.03}, "PBEsol": {"lengths_scaled_by": 0.9917, "ballistic_conductance_along": {"[10-1]": {"in_quanta_of_2e2_over_h_per_nm_of_width": 2.75, "per_area_of_the_cross_section_per_fOhm_m2": 0.44, "the_bulk's_per_fOhm_m2": 0.994, "over_the_bulk's": 0.443, "quanta_with_the_chemical_potential_shifted_by_eV": {"-0.2": 3.95, "-0.1": 4.22, "+0.1": 2.21, "+0.2": 2.63}, "conductivity_over_the_bulk's_if_all_states_had_one_lifetime": 0.388}, "[1-21]": {"in_quanta_of_2e2_over_h_per_nm_of_width": 2.77, "per_area_of_the_cross_section_per_fOhm_m2": 0.444, "the_bulk's_per_fOhm_m2": 1.0, "over_the_bulk's": 0.443, "quanta_with_the_chemical_potential_shifted_by_eV": {"-0.2": 3.95, "-0.1": 4.21, "+0.1": 2.2, "+0.2": 2.62}, "conductivity_over_the_bulk's_if_all_states_had_one_lifetime": 0.388}}, "density_of_states_at_the_chemical_potential_per_eV_and_atom_of_the_conductor": 0.961, "the_bulk's_density_of_states": 1.7, "work_function_eV": 3.83, "excess_energy_eV_per_atom": 0.969, "excess_energy_per_nominal_surface_J_m2": 2.19}, "RPBE": {"lengths_scaled_by": 1.0073, "ballistic_conductance_along": {"[10-1]": {"in_quanta_of_2e2_over_h_per_nm_of_width": 2.65, "per_area_of_the_cross_section_per_fOhm_m2": 0.417, "the_bulk's_per_fOhm_m2": 0.989, "over_the_bulk's": 0.422, "quanta_with_the_chemical_potential_shifted_by_eV": {"-0.2": 3.65, "-0.1": 4.17, "+0.1": 2.18, "+0.2": 2.65}, "conductivity_over_the_bulk's_if_all_states_had_one_lifetime": 0.378}, "[1-21]": {"in_quanta_of_2e2_over_h_per_nm_of_width": 2.67, "per_area_of_the_cross_section_per_fOhm_m2": 0.42, "the_bulk's_per_fOhm_m2": 0.999, "over_the_bulk's": 0.42, "quanta_with_the_chemical_potential_shifted_by_eV": {"-0.2": 3.67, "-0.1": 4.16, "+0.1": 2.18, "+0.2": 2.64}, "conductivity_over_the_bulk's_if_all_states_had_one_lifetime": 0.378}}, "density_of_states_at_the_chemical_potential_per_eV_and_atom_of_the_conductor": 1.0, "the_bulk's_density_of_states": 1.91, "work_function_eV": 3.64, "excess_energy_eV_per_atom": 0.808, "excess_energy_per_nominal_surface_J_m2": 1.77}, "PBEsol+SOC": {"lengths_scaled_by": 0.9917, "ballistic_conductance_along": {"[10-1]": {"in_quanta_of_2e2_over_h_per_nm_of_width": 2.7, "per_area_of_the_cross_section_per_fOhm_m2": 0.433, "the_bulk's_per_fOhm_m2": 0.935, "over_the_bulk's": 0.463, "quanta_with_the_chemical_potential_shifted_by_eV": {"-0.2": 3.9, "-0.1": 4.12, "+0.1": 2.16, "+0.2": 2.49}, "conductivity_over_the_bulk's_if_all_states_had_one_lifetime": 0.414}, "[1-21]": {"in_quanta_of_2e2_over_h_per_nm_of_width": 2.72, "per_area_of_the_cross_section_per_fOhm_m2": 0.436, "the_bulk's_per_fOhm_m2": 0.942, "over_the_bulk's": 0.463, "quanta_with_the_chemical_potential_shifted_by_eV": {"-0.2": 3.88, "-0.1": 4.12, "+0.1": 2.16, "+0.2": 2.49}, "conductivity_over_the_bulk's_if_all_states_had_one_lifetime": 0.414}}, "density_of_states_at_the_chemical_potential_per_eV_and_atom_of_the_conductor": 0.964, "the_bulk's_density_of_states": 1.67}}, "agreement_on_the_conductance_per_area": {"[10-1]": {"range_across_methods_as_percent_of_their_mean": 5, "it_is": "below the bulk's in every method"}, "[1-21]": {"range_across_methods_as_percent_of_their_mean": 5, "it_is": "below the bulk's in every method"}}, "inside_the_film": {"about": "In r²SCAN. The shares of the conductance along [10-1] weigh each state by its projections on the atoms' spheres, which favour d orbitals.", "layers": 7, "spacings_of_the_top_layers_in_the_bulk_and_here_A": [[0.751, 0.722], [0.751, 1.19], [0.751, 0.151]], "percent_of_the_conductance_by_layer_from_the_top": [["Al", 1.2], ["Nb3", 32.0], ["Al", 0.6], ["Nb3", 32.5], ["Al", 0.6], ["Nb3", 32.0], ["Al", 1.2]]}, "structure_in_r²SCAN": {"repeat_A": [[7.3608, 0.0, 0.0], [3.6804, 6.3746, 0.0]], "currents'_directions": {"[10-1]": [1.0, 0.0, 0.0], "[1-21]": [0.0, -1.0, 0.0]}, "atoms_A": [["Al", 0.0, 0.0, 7.686], ["Nb", 9.582, 4.014, 8.408], ["Nb", 6.454, 6.291, 8.408], ["Nb", 6.046, 2.444, 8.408], ["Al", 3.68, 2.125, 9.599], ["Nb", 5.525, 0.0, 9.75], ["Nb", 4.598, 4.785, 9.75], ["Nb", 0.918, 1.59, 9.75], ["Al", 7.361, 4.25, 9.901], ["Nb", 5.901, 2.361, 11.092], ["Nb", 2.366, 3.93, 11.092], ["Nb", 2.774, 0.084, 11.092], ["Al", 0.0, 0.0, 11.814]]}, "notes_on_the_results": {"doubts": ["In PBEsol, RPBE and PBEsol+SOC the conductance changes by over half within 0.1 eV of the chemical potential, so a small error in the levels would move it much."]}, "run_times": ["r²SCAN relaxation of a bulk crystal, in VASP, 4 runs (1 to 8 atoms): 12 to 96 s each on 16 vCPUs (AMD EPYC).", "r²SCAN bands of a bulk crystal, in VASP (8 atoms): 322 s on 32 vCPUs (AMD EPYC).", "PBEsol relaxation of a bulk crystal, in VASP, 4 runs (1 to 8 atoms): 6 to 52 s each on 16 vCPUs (AMD EPYC).", "PBEsol bands of a bulk crystal, in VASP (8 atoms): 122 s on 32 vCPUs (Intel Xeon).", "RPBE relaxation of a bulk crystal, in VASP, 4 runs (1 to 8 atoms): 6 to 53 s each on 16 vCPUs (AMD EPYC).", "RPBE bands of a bulk crystal, in VASP (8 atoms): 113 s on 32 vCPUs (AMD EPYC).", "PBEsol bands with spin–orbit coupling of a bulk crystal, in VASP (8 atoms): 656 s on 32 vCPUs (AMD EPYC).", "PBEsol relaxation of a film, in VASP, 2 runs (13 atoms): 475 to 1,327 s each on 16 vCPUs (AMD EPYC, Intel Xeon).", "r²SCAN relaxation of a film, in VASP (13 atoms): 4,327 s on 16 vCPUs (AMD EPYC).", "r²SCAN single point of a film, in VASP, 2 runs (13 atoms): 600 to 1,606 s each on 16 vCPUs (AMD EPYC, Intel Xeon).", "r²SCAN bands of a film, in VASP (13 atoms): 15,307 s on 16 vCPUs (Intel Xeon).", "r²SCAN single point of a bulk crystal, in VASP, 2 runs (1 to 8 atoms): 20 to 337 s each on 16 vCPUs (AMD EPYC).", "PBEsol bands of a film, in VASP (13 atoms): 4,960 s on 16 vCPUs (AMD EPYC).", "PBEsol single point of a bulk crystal, in VASP, 2 runs (1 to 8 atoms): 5 to 122 s each on 16 vCPUs (AMD EPYC, Intel Xeon).", "RPBE bands of a film, in VASP (13 atoms): 2,822 s on 32 vCPUs (AMD EPYC).", "RPBE single point of a bulk crystal, in VASP, 2 runs (1 to 8 atoms): 37 to 182 s each on 16 vCPUs (AMD EPYC).", "PBEsol bands with spin–orbit coupling of a film, in VASP (13 atoms): 29,373 s on 16 vCPUs (Intel Xeon)."]}